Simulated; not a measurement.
{"series": "The step along [3-31] between (110) terraces, on the (2 1 -3) faces of C11b crystals", "what_changes": "the crystal", "about": "These values are gathered from the members' own records, and the series may have further members that aren't given here. A pair of members is compared in the methods that have both. The methods disagree on it if two put it in opposite orders, each by more than any stated margin, and it's otherwise too close to tell if one is within that margin. Signs are counted likewise. A percentage is null where the mean size is within the margin. Agreement between methods doesn't show that they're right.", "quantities": [{"quantity": "the step's energy, in meV/Å", "methods_and_checks": ["Single points in VASP on PBEsol's structures, each stretched to the method's own bulk lattice, at 0 K and with no reconstruction. The slabs are about 18 Å thick, with 0.3 eV of smearing. The method missed our check against 13 measured step energies: r²SCAN+rVV10 was within 20% on Cu, Ag, Pt and Pb, but far off on TiN(111) and Nb(110). Its dipoles were 28% and 76% under two measured ones."], "members": [{"member": "MoSi₂", "r²SCAN+rVV10": 172.7, "PBEsol": 172.5, "RPBE": 137.2, "LDA": 176.9}, {"member": "WSi₂", "r²SCAN+rVV10": 177.1, "PBEsol": 173.9, "RPBE": 139.6, "LDA": 177.3}], "agreement": {"margin": 3.0, "all methods": {"on_each_member's_sign": {"agree": 2, "disagree": 0}, "on_each_pair's_order": {"agree": 0, "disagree": 0, "too_close_to_tell": 1}}, "PBEsol against r²SCAN+rVV10": {"on_each_member's_sign": {"agree": 2, "disagree": 0}, "on_each_pair's_order": {"agree": 0, "disagree": 0, "too_close_to_tell": 1}, "mean_difference": -1.7, "mean_absolute_difference_as_percent_of_the_mean_size": 1.0, "mean_absolute_difference_in_changes_between_members_as_percent_of_their_mean_size": 68.2}, "RPBE against r²SCAN+rVV10": {"on_each_member's_sign": {"agree": 2, "disagree": 0}, "on_each_pair's_order": {"agree": 0, "disagree": 0, "too_close_to_tell": 1}, "mean_difference": -36.5, "mean_absolute_difference_as_percent_of_the_mean_size": 20.9, "mean_absolute_difference_in_changes_between_members_as_percent_of_their_mean_size": 45.5}, "LDA against r²SCAN+rVV10": {"on_each_member's_sign": {"agree": 2, "disagree": 0}, "on_each_pair's_order": {"agree": 0, "disagree": 0, "too_close_to_tell": 1}, "mean_difference": 2.2, "mean_absolute_difference_as_percent_of_the_mean_size": 1.3, "mean_absolute_difference_in_changes_between_members_as_percent_of_their_mean_size": 90.9}}}, {"quantity": "the step's dipole, in debye for each period", "methods_and_checks": ["Single points in VASP on PBEsol's structures, each stretched to the method's own bulk lattice, at 0 K and with no reconstruction. The slabs are about 18 Å thick, with 0.3 eV of smearing. The method missed our check against 13 measured step energies: r²SCAN+rVV10 was within 20% on Cu, Ag, Pt and Pb, but far off on TiN(111) and Nb(110). Its dipoles were 28% and 76% under two measured ones."], "members": [{"member": "MoSi₂", "r²SCAN+rVV10": -0.055, "PBEsol": 0.008, "RPBE": -0.017, "LDA": 0.009}, {"member": "WSi₂", "r²SCAN+rVV10": -0.039, "PBEsol": 0.027, "RPBE": 0.007, "LDA": 0.027}], "agreement": {"margin": 0.02, "all methods": {"on_each_member's_sign": {"agree": 0, "disagree": 1, "too_close_to_tell": 1}, "on_each_pair's_order": {"agree": 0, "disagree": 0, "too_close_to_tell": 1}}, "PBEsol against r²SCAN+rVV10": {"on_each_member's_sign": {"agree": 0, "disagree": 1, "too_close_to_tell": 1}, "on_each_pair's_order": {"agree": 0, "disagree": 0, "too_close_to_tell": 1}, "mean_difference": 0.0645, "mean_absolute_difference_as_percent_of_the_mean_size": 137.2, "mean_absolute_difference_in_changes_between_members_as_percent_of_their_mean_size": null}, "RPBE against r²SCAN+rVV10": {"on_each_member's_sign": {"agree": 0, "disagree": 0, "too_close_to_tell": 2}, "on_each_pair's_order": {"agree": 0, "disagree": 0, "too_close_to_tell": 1}, "mean_difference": 0.042, "mean_absolute_difference_as_percent_of_the_mean_size": 89.4, "mean_absolute_difference_in_changes_between_members_as_percent_of_their_mean_size": null}, "LDA against r²SCAN+rVV10": {"on_each_member's_sign": {"agree": 0, "disagree": 1, "too_close_to_tell": 1}, "on_each_pair's_order": {"agree": 0, "disagree": 0, "too_close_to_tell": 1}, "mean_difference": 0.065, "mean_absolute_difference_as_percent_of_the_mean_size": 138.3, "mean_absolute_difference_in_changes_between_members_as_percent_of_their_mean_size": null}}}]}